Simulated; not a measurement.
{"formula": "C18H24MgN2O10", "space_group": "P-1", "property": "electric field gradients and quadrupole couplings", "method": {"name": "r²SCAN+rVV10", "program": "dft", "known_error": "In our tests on 74 crystals, 83 quadrupole couplings of various elements lay typically 10% from the measured ones, and within 25% four times in five, though small ones can be far off."}, "notes": ["The gradients are for atoms at rest. Vzz is the tensor's principal value of largest size. A coupling is the size of eQVzz/h, for the isotope's tabulated quadrupole moment Q (Stone, IAEA, INDC(NDS)-0833, 2021). A site's number counts its element's sites in the structure's order.", "Our tests had no ²H, and no ¹⁴N in a molecule. Where water or a CH₃, NH₃ or NH₄ group turns, a measured coupling is an average, and can be far smaller.", "The remaining notes are on the crystal's structure and ground state.", "In a crystal of molecules, the gap in r²SCAN+rVV10 was typically 35 to 45% narrower than by G₀W₀ in our tests."], "caution": "Some of these results are doubtful; see the notes after them.", "structure": {"cell": {"a": 6.604, "b": 8.958, "c": 9.526, "alpha": 112.99, "beta": 100.09, "gamma": 94.81}, "sites": [["N", "2i", 0.126, 0.6858, 0.2457], ["H", "2i", 0.0774, 0.7584, 0.1898], ["H", "2i", 0.0827, 0.7501, 0.7746], ["H", "2i", 0.076, 0.121, 0.4675], ["H", "2i", 0.2174, 0.2962, 0.1447], ["H", "2i", 0.2439, 0.3827, 0.9197], ["H", "2i", 0.2569, 0.9009, 0.8079], ["H", "2i", 0.2371, 0.0087, 0.6535], ["H", "2i", 0.2582, 0.5984, 0.9677], ["H", "2i", 0.2941, 0.3195, 0.4128], ["H", "2i", 0.3276, 0.4688, 0.7964], ["H", "2i", 0.3575, 0.1558, 0.1094], ["H", "2i", 0.3327, 0.5897, 0.4551], ["Mg", "1a", 0, 0, 0], ["C", "2i", 0.0024, 0.4527, 0.7818], ["C", "2i", 0.2206, 0.4751, 0.8733], ["C", "2i", 0.2389, 0.1611, 0.5272], ["C", "2i", 0.329, 0.0989, 0.6307], ["C", "2i", 0.3379, 0.7343, 0.3214], ["C", "2i", 0.362, 0.2734, 0.4968], ["C", "2i", 0.3738, 0.9366, 0.193], ["C", "2i", 0.4286, 0.6742, 0.4285], ["C", "2i", 0.4605, 0.8526, 0.2929], ["O", "2i", 0.0542, 0.4418, 0.2639], ["O", "2i", 0.1091, 0.869, 0.8049], ["O", "2i", 0.1805, 0.8989, 0.1279], ["O", "2i", 0.2405, 0.1974, 0.0622], ["O", "2i", 0.4936, 0.0447, 0.1795]], "relaxed_in": "r²SCAN+rVV10", "starting_structure": "a measured one from the Crystallography Open Database"}, "values": {"sites": {"N": {"Vzz_1e21_V_per_m2": -5.49, "asymmetry": 0.76, "Vzz_axis": "at 84° to the line to its nearest atom, an H", "isotope": "14N", "quadrupole_coupling_size_MHz": 2.72, "highest_NQR_line_MHz": 2.56}, "H1": {"Vzz_1e21_V_per_m2": 2.8, "asymmetry": 0.19, "isotope": "2H", "quadrupole_coupling_size_MHz": 0.194, "highest_NQR_line_MHz": 0.154}, "H2": {"Vzz_1e21_V_per_m2": 3.42, "asymmetry": 0.13, "isotope": "2H", "quadrupole_coupling_size_MHz": 0.236, "highest_NQR_line_MHz": 0.184}, "H3": {"Vzz_1e21_V_per_m2": 2.92, "asymmetry": 0.06, "isotope": "2H", "quadrupole_coupling_size_MHz": 0.202, "highest_NQR_line_MHz": 0.154}, "H4": {"Vzz_1e21_V_per_m2": 3.87, "asymmetry": 0.09, "isotope": "2H", "quadrupole_coupling_size_MHz": 0.268, "highest_NQR_line_MHz": 0.207}, "H5": {"Vzz_1e21_V_per_m2": 2.71, "asymmetry": 0.05, "isotope": "2H", "quadrupole_coupling_size_MHz": 0.187, "highest_NQR_line_MHz": 0.143}, "H6": {"Vzz_1e21_V_per_m2": 3.13, "asymmetry": 0.12, "isotope": "2H", "quadrupole_coupling_size_MHz": 0.216, "highest_NQR_line_MHz": 0.169}, "H7": {"Vzz_1e21_V_per_m2": 2.87, "asymmetry": 0.06, "isotope": "2H", "quadrupole_coupling_size_MHz": 0.198, "highest_NQR_line_MHz": 0.152}, "H8": {"Vzz_1e21_V_per_m2": 2.79, "asymmetry": 0.03, "isotope": "2H", "quadrupole_coupling_size_MHz": 0.193, "highest_NQR_line_MHz": 0.146}, "H9": {"Vzz_1e21_V_per_m2": 2.86, "asymmetry": 0.05, "isotope": "2H", "quadrupole_coupling_size_MHz": 0.198, "highest_NQR_line_MHz": 0.151}, "H10": {"Vzz_1e21_V_per_m2": 2.76, "asymmetry": 0.03, "isotope": "2H", "quadrupole_coupling_size_MHz": 0.191, "highest_NQR_line_MHz": 0.145}, "H11": {"Vzz_1e21_V_per_m2": 2.77, "asymmetry": 0.12, "isotope": "2H", "quadrupole_coupling_size_MHz": 0.191, "highest_NQR_line_MHz": 0.15}, "H12": {"Vzz_1e21_V_per_m2": 2.92, "asymmetry": 0.06, "isotope": "2H", "quadrupole_coupling_size_MHz": 0.202, "highest_NQR_line_MHz": 0.155}, "Mg": {"Vzz_1e21_V_per_m2": 0.44, "asymmetry": 0.78, "isotope": "25Mg", "quadrupole_coupling_size_MHz": 2.11, "highest_NQR_line_MHz": 0.579}, "C1": {"Vzz_1e21_V_per_m2": 3.73, "asymmetry": 0.57}, "C2": {"Vzz_1e21_V_per_m2": 1.07, "asymmetry": 0.31}, "C3": {"Vzz_1e21_V_per_m2": 2.81, "asymmetry": 0.08}, "C4": {"Vzz_1e21_V_per_m2": 3.44, "asymmetry": 0.15}, "C5": {"Vzz_1e21_V_per_m2": -2.92, "asymmetry": 0.24}, "C6": {"Vzz_1e21_V_per_m2": 3.43, "asymmetry": 0.1}, "C7": {"Vzz_1e21_V_per_m2": 3.56, "asymmetry": 0.35}, "C8": {"Vzz_1e21_V_per_m2": 2.55, "asymmetry": 0.37}, "C9": {"Vzz_1e21_V_per_m2": 1.65, "asymmetry": 0.72}, "O1": {"Vzz_1e21_V_per_m2": -14.4, "asymmetry": 0.4, "isotope": "17O", "quadrupole_coupling_size_MHz": 8.92, "highest_NQR_line_MHz": 2.6}, "O2": {"Vzz_1e21_V_per_m2": -12.7, "asymmetry": 0.82, "isotope": "17O", "quadrupole_coupling_size_MHz": 7.84, "highest_NQR_line_MHz": 2.14}, "O3": {"Vzz_1e21_V_per_m2": -11.9, "asymmetry": 0.8, "isotope": "17O", "quadrupole_coupling_size_MHz": 7.34, "highest_NQR_line_MHz": 2.01}, "O4": {"Vzz_1e21_V_per_m2": -12.5, "asymmetry": 0.93, "isotope": "17O", "quadrupole_coupling_size_MHz": 7.72, "highest_NQR_line_MHz": 2.07}, "O5": {"Vzz_1e21_V_per_m2": -11.9, "asymmetry": 0.74, "isotope": "17O", "quadrupole_coupling_size_MHz": 7.39, "highest_NQR_line_MHz": 2.04}}}, "ground_state": {"method": "r²SCAN+rVV10", "program": "dft", "energy_above_hull_meV_per_atom": 116, "magnetic_order": "none"}, "notes_on_the_results": {"notes": ["By Löwdin's projections, N's p orbital along the axis of Vzz holds 1.55 electrons, and the two across it 1.25 each on average. These counts move charge from anions to cations, so they compare only between sites with like neighbours, and to about 0.03 electron. In our tests such counts followed large changes of a gradient, but not always those of about 10%.", "Where the asymmetry is near 1, Vzz's sign and axis say little.", "The remaining notes are on the crystal's structure and ground state.", "Its volume ends 6% smaller than in the measured structure from which it began. The calculation leaves out thermal and zero-point expansion."]}, "run_times": {"this_property": ["r²SCAN+rVV10 single point with electric field gradients (55 atoms, 96 k-points): 29 s on 16 vCPUs (Intel Xeon).", "r²SCAN+rVV10 single point (55 atoms, 96 k-points): 37 s on 16 vCPUs (AMD EPYC).", "Together these used 18 vCPU-minutes."]}}